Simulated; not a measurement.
{"material": "perovskite SrTiO₃ with 4 Ca for Sr in 8 formula units, with its cations in a quasi-random order, as a (001) film clamped to the lattice of SrMoO₃", "wanted": "its permittivity, soft modes and gap, as a capacitor's dielectric", "series": ["perovskite SrTiO₃ with 4 M for Sr in 8 formula units, with its cations in a quasi-random order, as a (001) film clamped to the lattice of SrMoO₃: M changes", "perovskite SrTiO₃ with 4 Ca for Sr in 8 formula units, with its cations in a quasi-random order, as a (001) film clamped to the lattice of an electrode: the electrode changes"], "method": "Plane-wave PAW DFT in VASP 6.6.1 (a patched build, r10), at 0 K and without spin, in a neutral periodic cell, Sr₄Ca₄Ti₈O₂₄. It has a cutoff of 600 eV, mostly the GW potentials, a correction for Pulay stress, and 8 k-points, moved a quarter of a step off Γ. Its cations' order is the one in that cell whose pair correlations are nearest to a random alloy's. The learned potential PET-MAD searched for distortions from 33 shaken starts, and PBEsol relaxed its lowest minimum. As the cell repeats, its added Ca atoms form an endless network of sites under 4 Å apart. Each functional relaxed the atoms and the lattice itself, and went on downhill wherever a vibration at Γ was unstable, alone or with a strain, whose stiffness was taken from the learned potential. So only distortions with this cell's period were tried. The film is a bulk cell with no surfaces, which can stretch and shear out of its plane. Its strain is counted from the stress-free cell's lattice in the same functional, made cubic at its own volume, and is positive in tension. The electrode gives only its lattice, which is relaxed in that functional without spin. The misfit is between the two crystals' lattices, each averaged to its ideal phase's symmetry. Force constants are by central differences: along all 117 directions in PBEsol, and along the soft and polar ones (18 in r²SCAN+rVV10 and 16 in the LDA) in the others, with PBEsol's between the rest. Optical permittivities and Born charges are by perturbation theory, which VASP doesn't have for meta-GGAs. So each permittivity that is labelled r²SCAN+rVV10 has that functional's structure and forces, but PBEsol's optical part and Born charges on that structure. For fields of 1 MV/cm, the atoms are relaxed at fixed strain under the field's forces on their zero-field Born charges, with the symmetry that the field leaves. Gaps are on a finer mesh through Γ. A hybrid's is for the r²SCAN+rVV10 structure, as PBEsol's gap there plus the hybrid's change from it on a coarse mesh. The dielectric-dependent hybrid is PBE0 with its share of exact exchange set to 1 over PBEsol's mean optical permittivity there.", "definitions": "Permittivities are relative and at fixed strain, for one domain with classical ions at 0 K, and have no part from moving walls, hopping defects or carriers. a, b and c are the conventional axes of the ideal perovskite structure, as this cell deforms them. Where it shears them, values along a, b and c are along the three perpendicular directions that lie nearest to them. A mean is a third of the trace. A numerical range is for every force constant being 0.1 eV/Å² stiffer or softer, and a permittivity is given as over a value where a direction that carries a dipole is too flat to resolve. The permittivity between two fields is the change in electric displacement over the change in field, each applied to the relaxed cell. An axis's soft mode is the lowest transverse vibration that gives at least a tenth of the ions' permittivity along it, or else the one that gives most. Where several give about a tenth, a slight change in the forces can change which that is. Even with no strain, a film's plane can split equal vibrations, and so their share. A negative frequency is an imaginary one. A polar distortion is one that allows a polarisation which the ions on their ideal sites wouldn't, and may be only a dopant's off-centring. Shifts are from the nearest ideal sites, less the anions' mean shift. Their polarisation has no part from the electrons, and includes that of the atoms that move around a dopant or vacancy, which isn't ferroelectricity. Space groups hold within 0.012 Å, and coordinations are Hoppe's effective ones. A cell's framework is the bonds of the cations on Ti's sites, up to 1.3 times each one's mean length. The cell counts as its phase while it keeps most of the ideal framework's bonds, gains few others, and keeps roughly its shape, so it may be tilted, distorted, or rebuilt around a dopant.", "known_errors": ["Against measurements, where the first method is judged by marks that were set beforehand. In these checks alone, a cell with any polar distortion counts as having a 1/ε of 0, since none of the measured crystals is ferroelectric.", "1/ε of titanates and KTaO₃ at room temperature, in r²SCAN+rVV10, PBEsol and the LDA: 5 values are off by a mean 46%, 61% and 32%, or with signs −43%, −61% and −12% (mark 20%). That misses. Scored again afterwards, with each polar cell's own permittivity: 5 values are off by a mean 36%, 42% and 32%, or with signs −33%, −41% and −12%.", "1/ε of rutile, titanates and BaZrO₃ under 50 K, in r²SCAN+rVV10, PBEsol and the LDA: 6 values are off by a mean 32%, 49% and 31%, or with signs −27%, −49% and −2.7% (mark 20%). That misses.", "1/ε between undoped oxides or their axes, in r²SCAN+rVV10, PBEsol and the LDA: 20 changes are off by 23%, 24% and 26% of their mean size (mark 50%); the sign is right in 20, 20 and 20 of 20 (mark 80%). That passes. Scored again afterwards, with each polar cell's own permittivity: 20 changes are off by 24%, 26% and 26% of their mean size; the sign is right in 20, 19 and 20 of 20.", "1/ε with doping or alloying, in rutile, perovskites and MgO, where Al in rutile has only a sign, in r²SCAN+rVV10, PBEsol and the LDA: 7 changes are off by 132%, 122% and 136% of their mean size (mark 50%); the sign is right in 8, 5 and 7 of 10 (mark 80%). That misses. Scored again afterwards, with each polar cell's own permittivity: 7 changes are off by 62%, 72% and 63% of their mean size; the sign is right in 8, 6 and 7 of 10.", "Whether a crystal, alloy or strained film is ferroelectric when cold, in r²SCAN+rVV10, PBEsol and the LDA: it's right in 17, 15 and 17 of 19 (mark 80%). That passes.", "Anatase's soft mode under strain, with no measurement on strained rutile, in r²SCAN+rVV10, PBEsol and the LDA: 3 changes are off by 113%, 121% and 62% of their mean size (mark 50%); the sign is right in 3, 3 and 3 of 3 (mark 100%). That misses.", "SrTiO₃'s permittivity between ±1 MV/cm at room temperature, from a fit that is probably extrapolated, and which of two directions in rutile a field lowers more, in r²SCAN+rVV10, PBEsol and the LDA: 1 value is off by 39%, 54% and 17%, or with signs 39%, 54% and 17% (mark 30%); the sign is right in 1, 1 and 1 of 1 (mark 100%). That misses.", "Undoped oxides' soft modes at room temperature, in r²SCAN+rVV10, PBEsol and the LDA: 11 values are off by a mean 17%, 27% and 15%, or with signs −14%, −27% and −9% (mark 15%). That misses.", "Lattice constants from rutile to RuO₂, IrO₂ and SnO₂, in r²SCAN+rVV10, PBEsol and the LDA: 6 changes are off by 10%, 17% and 16% of their mean size (mark 20%); the sign is right in 6, 6 and 6 of 6 (mark 100%). That passes.", "Undoped oxides' lattice constants at room temperature, in r²SCAN+rVV10, PBEsol and the LDA: 12 values are off by a mean 0.2%, 0.3% and 1.2%, or with signs −0.2%, −0.3% and −1.2% (mark 0.5%). That passes.", "Undoped oxides' optical permittivity, which for the first method is PBEsol's on its structure, in r²SCAN+rVV10, PBEsol and the LDA: 7 values are off by a mean 15%, 16% and 15%, or with signs 15%, 16% and 15% (mark 10%). That misses.", "Undoped oxides' gaps, mostly optical ones, in HSE06, the dielectric-dependent hybrid, r²SCAN+rVV10, PBEsol and the LDA: 18 values are off by a mean 8%, 6%, 29%, 42% and 40%, or with signs −2.6%, 3.0%, −29%, −42% and −40% (mark 10%); 11 changes are off by 38%, 20%, 38%, 48% and 43% of their mean size (mark 50%); the sign is right in 10, 11, 10, 9 and 10 of 11 (mark 80%). That passes.", "Undoped SrTiO₃ is slightly ferroelectric here in r²SCAN+rVV10 and PBEsol, but not in the LDA, so a change that undoes this can raise its permittivity. The real crystal isn't polar even when cold, because of its ions' quantum motion, which is left out here.", "A ferroelectric cell's permittivity is that of one frozen domain. So a dopant or strain that makes it more polar can lower it here, and yet raise it at room temperature, by bringing the Curie point nearer. No such permittivity has a check against measurements.", "A finer k-mesh moved a soft mode's force constant by up to 0.1 eV/Å² in rutile, anatase and SrTiO₃, which is about 3% of a permittivity of 100, and 30% of one of 1,000. Equivalent axes can differ by as much. Four cases were repeated whole on finer meshes, which moved their gaps by under 1%.", "In the first 63 repeats in Quantum ESPRESSO, with other potentials, PBEsol's 1/ε differed by a median 3%. Soft crystals differed more: KTaO₃'s permittivity was about 330 here and 2,500 there, and BaO's 109 and 75.", "A doped cell is one arrangement, and not an average over them. So the arrangement, and the cell's shape, can decide the sign of a change, and of a trend with the share.", "The learned potential slightly favours polar forms. Of the first 135 cells that were searched again from another seed, two ended lower, by 1 and 4 meV per formula unit. "], "doubts": ["Some of these results are doubtful; see the notes after them."], "static_permittivity_along_a_b_c": {"r²SCAN+rVV10": [31.3, 70.6], "PBEsol": [32.3, 61.3], "LDA": [32.0, 73.4]}, "principal_static_permittivities": {"r²SCAN+rVV10": [27.1, 74.7], "PBEsol": [27.8, 65.8], "LDA": [28.7, 76.8]}, "optical_permittivity_along_a_b_c": {"PBEsol on the r²SCAN+rVV10 structure": [5.27, 5.54, 5.86], "PBEsol": [5.28, 5.5, 5.83], "LDA": [5.37, 5.63, 5.92]}, "normal to the film": {"static_permittivity's_numerical_range": {"r²SCAN+rVV10": [54.5, 57.4], "PBEsol": [56.7, 59.9], "LDA": [50.8, 53.5]}, "permittivity_between_fields_of_±1_MV_per_cm": {"r²SCAN+rVV10": 55.7, "PBEsol": 58.3, "LDA": 52.2}, "polarisation_gained_in_each_field_uC_per_cm2": {"r²SCAN+rVV10": [4.85, 4.85], "PBEsol": [5.07, 5.07], "LDA": [4.54, 4.54]}, "energy_stored_in_each_field_J_per_cm3": {"r²SCAN+rVV10": [2.41, 2.41], "PBEsol": [2.53, 2.53], "LDA": [2.27, 2.27]}}, "soft_mode_along_a_b_c_per_cm": {"r²SCAN+rVV10": [170, 71, 108], "PBEsol": [120, 70, 104], "LDA": [171, 69, 104]}, "its_share_of_the_ions'_permittivity": {"r²SCAN+rVV10": [0.11, 0.44, 0.17], "PBEsol": [0.1, 0.38, 0.19], "LDA": [0.1, 0.45, 0.18]}, "the_cell's_lowest_and_highest_optical_vibration_per_cm": {"PBEsol": [48, 803]}, "gap_eV": {"r²SCAN+rVV10": 2.75, "PBEsol": 2.39, "LDA": 2.31, "HSE06": 3.91, "dielectric-dependent hybrid": 4.0}, "dielectric-dependent_hybrid's_share_of_exact_exchange": 0.18, "space_group": {"r²SCAN+rVV10": "Pm, with a polar distortion", "PBEsol": "Pm, with a polar distortion", "LDA": "Pm, with a polar distortion"}, "a_b_c_A": {"r²SCAN+rVV10": [3.961, 3.961, 3.784], "PBEsol": [3.951, 3.951, 3.781], "LDA": [3.919, 3.919, 3.74]}, "angles_deg": {"r²SCAN+rVV10": [90.0, 90.0, 90.0], "PBEsol": [90.0, 90.0, 90.0], "LDA": [90.0, 90.0, 90.0]}, "volume_per_formula_unit_A3": {"r²SCAN+rVV10": 59.36, "PBEsol": 59.03, "LDA": 57.44}, "mean_polar_shift_of_Ti_along_a_b_c_A": {"r²SCAN+rVV10": [-0.185, 0.112, 0.0], "PBEsol": [-0.185, 0.122, 0.0], "LDA": [-0.178, 0.105, 0.0]}, "mean_angle_at_the_anions_that_join_octahedra_deg": {"r²SCAN+rVV10": 160.0, "PBEsol": 159.3, "LDA": 159.1}, "as_a_film": {"normal_along_a_b_c": [0.0, 0.0, 1.0], "electrode's_a_A": {"r²SCAN+rVV10": [3.961], "PBEsol": [3.951], "LDA": [3.919]}, "strain_of_a_that_sets_the_plane_percent": {"r²SCAN+rVV10": [2.42], "PBEsol": [2.28], "LDA": [2.52]}, "mean_stress_in_the_plane_GPa": {"r²SCAN+rVV10": 4.4, "PBEsol": 3.7, "LDA": 5.1}, "energy_over_the_stress-free_cell_meV_per_formula_unit": {"r²SCAN+rVV10": 40.6, "PBEsol": 31.8, "LDA": 47.1}}, "what_explains_them_in_r²SCAN+rVV10": {"by_element": {"Sr": {"mean_bond_A": 2.694, "shortest_bond_A": 2.471, "coordination": 10.2, "largest_shift_A": 0.21, "mean_PBEsol_born_charge_along_a_b_c_e": [2.68, 2.58, 2.45]}, "Ca": {"mean_bond_A": 2.506, "shortest_bond_A": 2.347, "coordination": 7.9, "largest_shift_A": 0.57, "mean_PBEsol_born_charge_along_a_b_c_e": [2.5, 2.58, 2.54]}, "Ti": {"mean_bond_A": 1.926, "shortest_bond_A": 1.806, "coordination": 5.1, "largest_shift_A": 0.26, "mean_PBEsol_born_charge_along_a_b_c_e": [5.4, 5.87, 6.66]}, "O": {"largest_shift_A": 0.42, "mean_PBEsol_born_charge_along_a_b_c_e": [-2.66, -2.82, -3.05]}}, "framework's_bonds": {"ideal": 48, "lost": 0, "new": 0}, "valence_edge": {"over_the_mean_potential_at_the_oxygen_cores_eV": 122.18, "elements'_shares": {"O": 0.98}}, "conduction_edge": {"over_the_mean_potential_at_the_oxygen_cores_eV": 124.93, "elements'_shares": {"Ti": 0.9, "O": 0.07}}}, "changes": {"from": "perovskite SrTiO₃ with 4 Ca for Sr in 8 formula units, with its cations in a quasi-random order, as a (001) film at 0% biaxial strain", "1000 over the static permittivity normal to the film": {"r²SCAN+rVV10": 12.0, "PBEsol": 11.4, "LDA": 11.5, "methods_agree_on_the_sign": "yes"}, "1000 over the mean static permittivity": {"r²SCAN+rVV10": 16.3, "PBEsol": 13.0, "LDA": 13.7, "methods_agree_on_the_sign": "yes"}, "the permittivity between fields of ±1 MV/cm normal to the film": {"r²SCAN+rVV10": -88.3, "PBEsol": -87.7, "LDA": -67.8, "methods_agree_on_the_sign": "yes"}, "the gap, in eV": {"r²SCAN+rVV10": 0.3, "PBEsol": 0.28, "LDA": 0.23, "HSE06": 0.32, "dielectric-dependent hybrid": 0.43, "methods_agree_on_the_sign": "yes"}}, "r²SCAN+rVV10_structure": {"cell_A": [[7.922, 0.0, 0.0], [0.0, 7.922, 0.0], [0.0, 0.0, 7.567]], "fractional_positions": {"Sr": "0.9977 0.0179 0.0000; 0.9978 0.0017 0.5000; 0.9939 0.5000 0.5000; 0.4944 0.0017 0.0000", "Ca": "0.9387 0.4995 0.0000; 0.4426 0.0007 0.5000; 0.4944 0.5037 0.0000; 0.4958 0.5333 0.5000", "Ti": "0.2448 0.2678 0.2471; 0.2448 0.2678 0.7529; 0.2368 0.7508 0.2426; 0.2368 0.7508 0.7574; 0.7295 0.2542 0.2584; 0.7295 0.2542 0.7416; 0.7371 0.7624 0.2545; 0.7371 0.7624 0.7455", "O": "0.3027 0.2566 0.0000; 0.0146 0.2834 0.2144; 0.2325 0.9909 0.2383; 0.2270 0.2324 0.5000; 0.0146 0.2834 0.7856; 0.2325 0.9909 0.7617; 0.3068 0.7330 0.0000; 0.0102 0.7138 0.2118; 0.2975 0.4964 0.2655; 0.2273 0.7507 0.5000; 0.0102 0.7138 0.7882; 0.2975 0.4964 0.7345; 0.7257 0.2587 0.0000; 0.5071 0.2117 0.2869; 0.7808 0.9946 0.2379; 0.7979 0.2412 0.5000; 0.5071 0.2117 0.7131; 0.7808 0.9946 0.7621; 0.7182 0.7269 0.0000; 0.5102 0.7782 0.2933; 0.7200 0.4934 0.2627; 0.7969 0.7467 0.5000; 0.5102 0.7782 0.7067; 0.7200 0.4934 0.7373"}}, "notes_on_the_results": {"doubts": ["The dopants have one of several orientations to the film, the same at every strain. In the stress-free cell, PBEsol's permittivity is 127 normal to this plane, and 36.5 to 355 over the planes that are equivalent without dopants or distortions.", "In r²SCAN+rVV10, PBEsol and the LDA the cell is polar, so its permittivity may be a frozen ferroelectric's, and far from that at room temperature."]}, "run_times": ["a search with the learned potential PET-MAD, 3 runs (20 to 40 atoms): 86 to 257 s each on 16 vCPUs (AMD EPYC, Intel Xeon).", "PBEsol relaxation in VASP, 6 runs (40 atoms): 279 to 448 s each on 32 vCPUs (AMD EPYC, Intel Xeon).", "PBEsol forces on displaced atoms in VASP, 13 runs (40 atoms): 858 to 2,093 s each on 32 vCPUs (AMD EPYC, Intel Xeon).", "PBEsol relaxation in VASP (20 atoms): 813 s on 16 vCPUs (Intel Xeon).", "r²SCAN+rVV10 relaxation in VASP, 2 runs (40 atoms): 1,274 to 1,731 s each on 32 vCPUs (AMD EPYC).", "PBEsol permittivity and Born charges by perturbation theory in VASP, 3 runs (40 atoms): 1,502 to 2,744 s each on 32 vCPUs (AMD EPYC, Intel Xeon).", "r²SCAN+rVV10 forces on displaced atoms in VASP, 10 runs (40 atoms): 904 to 1,762 s each on 32 vCPUs (AMD EPYC).", "r²SCAN+rVV10 relaxation in VASP (20 atoms): 2,019 s on 16 vCPUs (AMD EPYC).", "r²SCAN+rVV10 relaxation under constant forces in VASP (40 atoms): 1,123 s on 32 vCPUs (AMD EPYC).", "r²SCAN+rVV10 levels on a fine mesh in VASP (40 atoms): 927 s on 32 vCPUs (AMD EPYC).", "PBEsol relaxation under constant forces in VASP (40 atoms): 245 s on 32 vCPUs (Intel Xeon).", "PBEsol levels on a fine mesh in VASP, 3 runs (40 atoms): 480 to 778 s each on 32 vCPUs (AMD EPYC).", "LDA relaxation in VASP, 2 runs (40 atoms): 313 to 902 s each on 32 vCPUs (AMD EPYC).", "LDA forces on displaced atoms in VASP, 5 runs (40 atoms): 241 to 1,967 s each on 32 vCPUs (AMD EPYC, Intel Xeon).", "LDA relaxation in VASP (20 atoms): 934 s on 16 vCPUs (Intel Xeon).", "LDA permittivity and Born charges by perturbation theory in VASP (40 atoms): 1,955 s on 32 vCPUs (AMD EPYC).", "LDA relaxation under constant forces in VASP (40 atoms): 339 s on 32 vCPUs (AMD EPYC).", "LDA levels on a fine mesh in VASP (40 atoms): 624 s on 32 vCPUs (AMD EPYC).", "HSE06 single point in VASP, 2 runs (40 atoms): 969 to 1,207 s each on 32 vCPUs (AMD EPYC).", "dielectric-dependent hybrid single point in VASP (40 atoms): 933 s on 32 vCPUs (AMD EPYC)."]}